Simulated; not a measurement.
{"formula": "CuSbOSe", "space_group": "Aem2", "property": "elastic stiffness", "method": {"name": "r²SCAN, from the stresses under small strains with the atoms relaxed, at 0 K", "program": "dft", "known_error": "In our tests of r²SCAN on semiconductors and insulators without moments, the bulk modulus was typically 6% from the measured one (167 crystals), and the shear modulus 4%, mostly too high (57)."}, "notes": ["The values leave out spin–orbit coupling.", "The remaining notes are on the crystal's structure and ground state.", "r²SCAN puts Cu's and Ag's filled d levels too high, so such a compound's gap is typically 0.6 to 1.1 eV too narrow, and can close."], "caution": "Some of these results are doubtful; see the notes after them.", "values": {"bulk_modulus_GPa": null, "shear_modulus_GPa": null, "young_modulus_GPa": null, "poisson_ratio": null, "elastically_stable": null, "elastic_constants_GPa": null, "density_g_per_cm3": 6.48}, "structure": {"cell": {"a": 8.858, "b": 5.559, "c": 5.834}, "sites": [["Cu", "4a", 0, 0, 0], ["Sb", "4c", 0.3662, 0.25, 0.1527], ["O", "4b", 0.5, 0, 0.5019], ["Se", "4c", 0.1693, 0.25, 0.7833]], "relaxed_in": "r²SCAN", "starting_structure": "a calculated one from the Open Quantum Materials Database"}, "ground_state": {"method": "r²SCAN", "program": "dft", "energy_above_hull_meV_per_atom": 73, "magnetic_order": "none"}, "notes_on_the_results": {"notes": ["Two cells with opposite strains lie on average 0.23 meV per atom lower than they would if their stress were linear in the strain, so the stresses give no reliable elastic constants. That happens where the structure is a shallow saddle at 0 K, so that a small strain of either sign tips its atoms off their places.", "A linear fit to the stresses all the same gives, in GPa, C₁₁ = 82.1, C₁₂ = 38.9, C₁₃ = 14.7, C₂₂ = 101, C₂₃ = 2.3, C₃₃ = 37.0, C₄₄ = 21.9, C₅₅ = 24.7, C₆₆ = 19.8 (atoms relaxed under strains of about 1%, x along a and y in the plane of a and b). Hill's mean of those gives a bulk modulus of 32.0 GPa and a shear modulus of 23.1 GPa. These numbers may be far off, and don't count as results."]}, "run_times": {"this_property": ["r²SCAN relaxation in a fixed cell for the elastic constants, 7 runs (8 atoms, 400 k-points): from 18 s (2 steps) to 52 s (7 steps) on 16 vCPUs (AMD EPYC), summing to 4.1 min.", "r²SCAN single point for the elastic constants (8 atoms, 400 k-points): 23 s on 4 vCPUs (AMD EPYC).", "Together these used 67 vCPU-minutes."]}}